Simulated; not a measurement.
{"formula": "Hf6Zn6N", "space_group": "Fd-3m", "property": "magnetic ground state among collinear orders", "method": {"name": "r²SCAN", "program": "dft", "known_error": "On metals with no moment on V to Ni or in an f shell in our tests, it told rightly whether a magnet has a net moment or is an antiferromagnet in 4 of 7, gave moments to 7 of 18 that have no magnetic order, and made weak magnets' moments several times too large. Its competing phases and elements may have used any of our builds. Put on one zero, their energies agreed within 0.13 meV per atom in nine of ten, but about one magnetic run in fifty ended in another state."}, "notes": ["The moments are spins alone, and a site's is that within a sphere whose radius is about 0.4 of its atom's shortest bond.", "The values with spin–orbit coupling rest on a further run, with no atom moved and the spins started along c. All the others leave it out.", "The polarisation is averaged over about 0.1 eV."], "caution": "Some of these results are doubtful; see the notes after them.", "structure": {"origin_choice": 2, "cell": {"a": 11.902}, "sites": [["Hf", "48f", 0.4347, 0.125, 0.125], ["Zn", "16c", 0, 0, 0], ["Zn", "32e", 0.2065, 0.2065, 0.2065], ["N", "8b", 0.375, 0.375, 0.375]], "relaxed_in": "r²SCAN", "starting_structure": "a calculated one from the Materials Project"}, "values": {"magnetic_order": "ferromagnetic", "kind_of_order_is_decided_in_this_method": false, "net_moment_μB_per_formula_unit": 1.31, "magnetisation_T": 0.072, "site_moments_μB": {"Hf": 0.07}, "spin_polarisation_at_fermi_level_percent": 22, "with_spin_orbit": {"net_spin_moment_μB_per_formula_unit": 1.62}, "without_it_on_the_same_k_points": {"net_spin_moment_μB_per_formula_unit": 1.66}, "list_of_orders": [{"order": "parallel spins", "energy_meV_per_magnetic_atom": 0}, {"order": "no moments", "energy_meV_per_magnetic_atom": 2.4}]}, "ground_state": {"method": "r²SCAN", "program": "dft", "energy_above_hull_meV_per_atom": 0}, "notes_on_the_results": {"notes": ["By their coarse meshes of k-points, the list's energies can be several meV off.", "The magnetic order is undecided, since the lowest states are too close to rank with confidence. One of them has no moments, and the values are for another. The pairs that N bridges at over 140° are Hf–N–Hf at 4.53 Å (180°). DFT often gives a metal weak moments that the real one lacks, so this one's may not be real.", "This is the lowest state found from eight collinear starts. The list's distances and energies, per Hf, are from rougher runs with fewer k-points, on the structure relaxed from parallel spins. With the full k-points, and relaxed only where that promised a gain, the best other state lies 1.7 meV per Hf higher."]}}